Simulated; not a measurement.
{"formula": "Cu2InAlSe2S2", "space_group": "C2", "property": "band gap under pressure", "method": {"name": "r²SCAN, from cells of slightly less and more volume with the shape and atoms relaxed, at 0 K", "program": "dft", "known_error": "In our tests of r²SCAN on nine mostly stiff crystals without moments, the gap's dE/d ln V was on average 1.0 eV from the measured one and its dE/dP 7 meV per GPa, though a soft crystal's error per GPa can be many times that."}, "notes": ["The remaining notes are on the crystal's structure and ground state.", "r²SCAN puts Cu's and Ag's filled d levels too high, so such a compound's gap is typically 0.6 to 1.1 eV too narrow, and can close."], "values": {"gap_slope_with_pressure_meV_per_GPa": 57.1, "gap_slope_with_log_volume_eV": -4.15, "least_direct_gap_slope_with_log_volume_eV": -4.15, "hydrostatic_bulk_modulus_GPa": 72.8}, "structure": {"cell": {"a": 7.822, "b": 11.093, "c": 5.544, "beta": 134.79}, "sites": [["Cu", "2a", 0, 0, 0], ["Cu", "2b", 0, 0.7211, 0.5], ["In", "2a", 0, 0.4867, 0], ["Al", "2b", 0, 0.2293, 0.5], ["Se", "4c", 0.2315, 0.8518, 0.9993], ["S", "4c", 0.2331, 0.1162, 0.478]], "relaxed_in": "r²SCAN", "starting_structure": "a calculated one from the Open Quantum Materials Database"}, "ground_state": {"method": "r²SCAN", "program": "dft", "energy_above_hull_meV_per_atom": 45, "band_gap_eV": 0.93, "magnetic_order": "none"}, "notes_on_the_results": {"notes": ["With 2% less and more volume (steps of 0.02 in ln V), and the shape and atoms relaxed, the pressure changes by +1.53 and −1.39 GPa, which is a bulk modulus of 72.8 GPa. Each 1% of volume changes a by 0.34%, b by 0.31% and c by 0.35%, and the angles too.", "The r²SCAN gap changes by +84 meV when squeezed and by −82 meV when stretched, so dE/d ln V is −4.15 eV and dE/dP is 57.1 meV per GPa.", "The gap stays direct, so the least direct gap has nearly the same slope."]}, "run_times": {"this_property": ["r²SCAN relaxation in a fixed cell, 7 runs (8 atoms, 245 k-points): from 12 s (1 step) to 30 s (4 steps) on 16 vCPUs, summing to 2.7 min.", "r²SCAN single point with band energies, 3 runs (8 atoms, bands at 44 k-points): from 8 s (48 k-points) to 11 s (128 k-points) on 4 vCPUs (AMD EPYC), summing to 30 s.", "Together these used 45 vCPU-minutes."]}}